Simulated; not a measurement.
{"formula": "CsI", "space_group": "Pm-3m", "property": "the elastic constants, and the bulk, shear and Young's moduli", "method": {"name": "small strains, starting from the crystal as relaxed in MS2", "program": "VASP 6.6.1", "run_in": "MS2", "as_run": ["VASP strained the relaxed crystal, in MS2."], "in_general": "The cell is strained slightly along each independent direction, its atoms are relaxed, and the elastic constants are read from the stresses, in the ground state's own method and magnetic order. The moduli are Hill's means for a dense polycrystal at 0 K. They say how a perfect crystal gives at first, and nothing of when it yields or breaks. Our DFT code, VASP or ABINIT gives the forces and stresses, and our own scripts fit the constants to them. Outside our DFT code they also relax the atoms, and they correct VASP's stress for its cutoff."}, "notes": ["VASP strained the relaxed crystal, in MS2."], "values": {"bulk_modulus_in_GPa": 12, "shear_modulus_in_GPa": 7, "Young's_modulus_in_GPa": 18}, "structure": {"cell": {"a": 4.606}, "sites": [["Cs", "1a", 0, 0, 0], ["I", "1b", 0.5, 0.5, 0.5]], "relaxed_in": "MS2", "starting_structure": "a measured one from the Crystallography Open Database"}, "notes_on_the_results": {"notes": ["Elastic constants in GPa (atoms relaxed under strains of about 1%): C₁₁ = 23.7, C₁₂ = 5.6, C₄₄ = 6.1.", "A polycrystal, by Hill's mean: bulk modulus 11.6 GPa, shear modulus 7.1 GPa, Young's modulus 17.8 GPa, Poisson's ratio 0.25."]}, "run_times": {"this_calculation": ["The learned potential PET-OMat, finite-difference Hessian to precondition DFT's relaxation, 2 runs (2 atoms): 1 s each on 4 vCPUs (AMD EPYC).", "VASP, MS2 relaxation in a fixed cell for the elastic constants, 2 runs (2 atoms, 256 k-points, 1 step): 33 to 35 s each on 4 vCPUs (Intel Xeon).", "Together these used 4.7 vCPU-minutes."]}}